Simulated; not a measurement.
{"film": "amorphous In–Ga–Zn oxide (In:Ga:Zn = 2:1:1)", "defect": "an oxygen vacancy", "method": "Plane-wave PAW DFT in VASP 6.6.1, with the potentials In_d, Ga_d_GW, Zn, O and H, at 450 eV, in a periodic amorphous cell of about 72 metal atoms, made self-consistent at the one k-point (¼, ¼, ¼). Each run begins with a rough one in PBEsol, which in a charged cell gives a BRMIX warning, as it starts from neutral atoms. Every run is a single point at a structure that r²SCAN relaxed in our DFT code, in a cell that a learned potential had quenched. A defect's structure is a minimum from a search about one site. It needn't be the lowest there, nor its charge the stable one. The cell has one defect for about 100 O, and a uniform background cancels any charge. Its O are matched to the perfect film's by the least movement, which also names any vacant site, and a distance from the defect is from the nearest of that site and its H. r²SCAN and LAK are meta-GGAs, and HSE06 is a screened hybrid. A quadrupole coupling, as NMR sees it, is C_Q = eQV_zz/h, where V_zz is the largest principal value in size of the electric field gradient at the nucleus, with the atoms at rest and no spin. η is that tensor's asymmetry, from 0 to 1, and near 1 the sign of C_Q means little. Q is 2.85783 for ²H, −25.58 for ¹⁷O, 772 for ¹¹⁵In, 107 for ⁷¹Ga and 122 for ⁶⁷Zn, in mb (Pyykkö, Mol. Phys. 116, 1328, 2018), the last good to 8%. The cores are frozen, so their polarisation is left out. The atoms described are any H, any hydroxyl's O, the nearest metal to any H on metal and, where electrons are trapped, the nearby metal or pair of metals whose spheres gain most s electrons in r²SCAN. Beside an H, those must also match the metals that hold the electrons in our DFT code. If that leaves no O or no metal, the most changed one is added, which is that within 4 Å whose 1s level the defect moves most, up or down. In, Ga and Zn count as bonded to O within 2.65, 2.35 and 2.5 Å, and to H within 2.45, 2.2 and 2.25, and H to O within 1.3.", "film's_making": "The film is modelled by 8 cubic, periodic and stoichiometric cells of 171 atoms, with no surface and no hydrogen of their own. A learned potential cooled each from a melt, at 10 K/ps from 1,900 to 700 K, at no pressure. r²SCAN relaxed the cells to zero pressure, though a cube keeps a shear stress of about 1 GPa, and aged them: it put a vacancy (neutral, and +2) or a proton at each O, or a hydride beside each metal atom, relaxed, undid that and relaxed again, and kept any form that was over 0.04 eV lower with no O–O or metal–metal bond. A wider search can still find lower ones. A sputtered or ALD film isn't made so, and its structure may differ.", "known_errors": "Against PySCF's r²SCAN with all electrons in 11 small molecules, the gradients at In, Ga and Zn were on average 10 to 12% too small with the usual potentials, and 2 to 4% with semicore ones, which free the next s and p shells. With either they were about 4% too small at O, and 3% too large at H. In four cells of amorphous InGaZnO₄, semicore potentials raised In's by 10%, Ga's by 9% and Zn's by 4%. No value here is corrected for that. In five defects' cells with the usual potentials, a cutoff of 600 eV or four k-points moved an element's in r²SCAN by under 1% on average. No larger cell was tried, and no second code has repeated a film.", "lab_check": "Against seven measured couplings of Zn, Ga and O in crystalline oxides and hydroxides, r²SCAN's median miss was 20%, which misses our bar of 15%, LAK's 20% and HSE06's 18%. r²SCAN's were 20 to 26% too small at three Ga, 43% at the one Zn, and up to 17% too large at three O. With semicore potentials, which we tried afterwards, its median miss was 18%. We found none at In or H, or in a film.", "series": "Quadrupole couplings: oxygen vacancies in amorphous In–Ga–Zn oxide (In:Ga:Zn = 2:1:1)", "cell": {"name": "cell 7, site 160", "atoms_with_no_defect": "In36 Ga18 Zn18 O99", "side_Å": 13.11, "film's_density_g/cm³": 6.1}, "charge": "+2", "metals_about_the_vacant_site_in_the_perfect_film": "Ga2Zn", "atoms_within_4_Å_of_the_defect_or_described_below,_by_their_numbers_in_this_cell,_xyz_in_Å": "the vacant site: 0.00 0.00 0.00; O 143: 0.58 -1.43 -0.53; Ga 42: 1.78 -0.11 -0.21; Zn 65: -0.78 -1.42 0.95; O 145: -1.22 0.88 -1.85; O 123: 1.49 1.58 -1.27; O 122: -1.94 0.36 1.84; Ga 41: -1.74 -0.87 -1.89; O 141: -2.19 -1.58 -0.25; Ga 37: -1.02 1.93 1.62; O 130: 2.28 0.03 1.55; O 101: 0.75 2.49 1.33; O 127: -0.02 -1.57 2.65; Ga 45: 1.21 3.18 -0.33; O 168: -0.52 -1.68 -3.03; Ga 46: 0.64 -2.84 -1.96; O 147: -2.12 2.77 0.46; O 139: 3.40 -0.31 -1.06; In 6: 0.21 1.94 -3.06; In 7: -2.79 2.20 -1.63; In 35: 2.05 -1.60 2.98", "nuclei": [{"nucleus": "¹⁷O of atom 123", "is": "the most changed O within 4 Å", "neighbours_(and_how_many_O_each_metal_has)": "Ga at 1.88 Å (4 O), Ga at 2.01 Å (4 O), Zn at 2.07 Å (4 O), In at 2.24 Å (5 O)", "from_the_defect_Å": 2.52, "in_the_perfect_film": "Ga at 1.82 Å (4 O), Zn at 1.92 Å (4 O), In at 2.06 Å (5 O)", "moved_from_there_Å": 0.52, "in_the_perfect_film_in_r²SCAN": {"C_Q_MHz": 5.23, "η": 0.54}, "C_Q_MHz": {"r²SCAN": 3.3, "LAK": 3.15, "HSE06": 3.41}, "η": {"r²SCAN": 0.59, "LAK": 0.6, "HSE06": 0.58}}, {"nucleus": "¹¹⁵In of atom 6", "is": "the most changed metal within 4 Å", "neighbours": "O at 2.07, 2.09, 2.15, 2.17 and 2.24 Å; nearest metal Ga at 3.14 Å", "from_the_defect_Å": 3.64, "in_the_perfect_film": "O at 2.06, 2.07, 2.09, 2.14 and 2.19 Å; nearest metal Ga at 3.09 Å", "moved_from_there_Å": 0.14, "in_the_perfect_film_in_r²SCAN": {"C_Q_MHz": 131, "η": 0.48}, "C_Q_MHz": {"r²SCAN": -162, "LAK": -162, "HSE06": -172}, "η": {"r²SCAN": 0.6, "LAK": 0.61, "HSE06": 0.62}}], "other_atoms_within_4_Å": {"columns": "the atom (and its neighbours), its distance from the defect in Å, C_Q in MHz in the perfect film in r²SCAN, the same here in r²SCAN, LAK and HSE06, and η here in r²SCAN", "rows": ["O 143 (Ga2Zn, was InGa2Zn) 1.63 4.30 4.89 4.57 5.07 0.80", "Ga 42 (4 O) 1.80 19.2 23.9 24.0 25.0 0.48", "Zn 65 (4 O, was 5 O) 1.88 -36.3 42.3 43.0 43.2 0.92", "O 145 (In2Ga) 2.39 5.60 4.99 4.64 5.21 0.61", "O 122 (In2GaZn) 2.70 5.00 3.06 2.92 3.17 0.69", "Ga 41 (4 O) 2.71 -24.0 20.9 21.0 21.5 0.44", "O 141 (InGaZn) 2.71 4.63 4.98 4.59 5.22 0.14", "Ga 37 (4 O) 2.72 23.9 32.1 32.1 33.3 0.12", "O 130 (In2Ga) 2.76 5.35 5.76 5.38 5.98 0.42", "O 101 (InGa2, was In2Ga2) 2.92 2.08 -3.13 -3.01 -3.22 0.87", "O 127 (In2Zn) 3.08 4.33 4.64 4.26 4.88 0.51", "Ga 45 (4 O) 3.42 20.3 11.6 11.6 12.1 0.77", "O 168 (Ga3) 3.51 5.86 5.51 5.19 5.71 0.52", "Ga 46 (5 O) 3.51 -8.6 8.8 8.9 9.3 0.26", "O 147 (In2Ga) 3.52 4.59 -4.01 -3.81 -4.18 0.76", "O 139 (Ga2Zn2) 3.57 -3.18 2.33 2.14 2.45 0.92", "In 7 (6 O) 3.91 131 -141 -140 -146 0.08", "In 35 (5 O) 3.95 270 -309 -306 -331 0.86"]}, "run_times": ["r²SCAN ground state, with core levels and field gradients, in VASP, 2 runs (170 to 171 atoms): 644 to 774 s each on 16 vCPUs (AMD EPYC, Intel Xeon).", "LAK ground state, with core levels and field gradients, in VASP (170 atoms): 903 s on 16 vCPUs (AMD EPYC).", "HSE06 ground state, with core levels and field gradients, in VASP (170 atoms): 3,294 s on 16 vCPUs (Intel Xeon)."]}